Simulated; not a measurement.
{"formula": "Mn2C", "space_group": "P-31m", "property": "orbital make-up of the electronic states", "method": {"name": "r²SCAN, with Löwdin's projections of the states", "program": "our DFT code", "known_error": "In our tests on 61 crystals, our DFT code and VASP agreed within 0.05 eV on a centre and 1 point on a share nine times in ten, but another choice of orbitals often changes a share by 10 to 60% of itself, and typically moves a centre by 0.1 eV, or by 0.3 for an early metal's d and 0.7 for a metal's p."}, "notes": ["Our DFT code projects the states on free atoms' orbitals, made orthogonal by Löwdin's method, and our own script averages over energy, so counts and shares are approximate.", "A shell's centre is the mean energy of the middle 80% of its filled states, over all its element's atoms, and its marks are the means around their 10% and 90% points. Its count includes its share of the bonds, so a formally empty shell has one too.", "Energies are from the Fermi level, and states are counted down to −12 eV, or −17 for C 2p. A shell may have gaps between its marks, so its centre is a mean and needn't be a level. Weight in a distant band can pull a mark far out, and the centre too.", "Densities of states are of both spins, and are converged to about 5%, except beside narrow peaks and in dips. Those at the Fermi level are averaged over about 0.1 eV, so beside a steep edge they take in its tail.", "The rest of the states lies in shells that aren't named, such as most elements' outer s, or in no orbital, as between the atoms. Most metals' empty p shells aren't projected on, so their neighbours' counts and shares take in part of that weight.", "The remaining notes are on the crystal's structure and ground state.", "r²SCAN can give a metal moments that are too large, or that the real one lacks, and can choose the wrong order."], "caution": "The crystal's structure or ground state is in some doubt; see the notes after the results.", "values": {"filled_shells": {"Mn 3d": {"electrons_per_atom": 5.6, "centre_eV": -2.47, "lower_mark_eV": -5.3, "upper_mark_eV": -0.7}, "C 2p": {"electrons_per_atom": 3.5, "centre_eV": -5.0, "lower_mark_eV": -6.6, "upper_mark_eV": -2.9}}, "states_at_the_fermi_level_per_eV_per_atom": 0.58, "mean_states_per_eV_per_atom_in_ranges_from_the_fermi_level": {"−1.5 to 0 eV": 0.93, "−0.3 to 0 eV": 0.68, "0 to 0.3 eV": 0.54, "0 to 1.5 eV": 0.47}, "shares_at_the_fermi_level_percent": {"Mn 3d": 83, "C 2p": 8, "the rest": 8}, "states_at_the_fermi_level_per_eV_per_atom_of_its_element": {"Mn 3d": 0.72, "C 2p": 0.14}}, "structure": {"cell": {"a": 4.908, "c": 4.482}, "sites": [["Mn", "6k", 0.3359, 0, 0.2495], ["C", "1a", 0, 0, 0], ["C", "2d", "1/3", "2/3", 0.5]], "relaxed_in": "r²SCAN", "starting_structure": "a calculated one from the Open Quantum Materials Database"}, "ground_state": {"method": "r²SCAN", "program": "our DFT code", "energy_above_hull_meV_per_atom": 37, "magnetic_order": "ferromagnetic"}, "notes_on_the_results": {"notes": ["Within 1.5 eV of the Fermi level the density of states, per eV and atom and averaged over about 0.1 eV, is highest (1.68) at −1.25 eV. It stays above half of that from −1.93 to −0.93 eV, which reaches beyond those 1.5 eV. Within 1.5 eV of the Fermi level it is lowest (0.31) at +0.90 eV.", "The remaining notes are on the crystal's structure and ground state.", "The crystal lies 37 meV per atom above another structure of this formula, one built by analogy with a form of Fe₂C, in space group Pnnm."]}, "run_times": {"this_property": ["Our DFT code, r²SCAN single point with density of states (9 atoms, 8×8×8 k-mesh, 3,840-point k-mesh for the density of states, spin-polarised): 30 s on 16 vCPUs (AMD EPYC)."]}}